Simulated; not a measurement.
{"formula": "LiAm2Br6", "space_group": "C2/m", "property": "band gap", "method": {"name": "HSE06, without phonons or spin–orbit coupling", "program": "dft"}, "notes": ["HSE06 exaggerates a metal's splitting of the spins, and can make a half-metal of one that really has no such gap, or no moments.", "The calculation keeps the crystal's symmetry, so it could miss a gap that needs orbitals or charges to order, or atoms to pair.", "The remaining notes are on the crystal's structure and ground state.", "Nearly all the compounds of Am from which the hull is built are copies of like elements' compounds, so a missing competing phase is likelier than usual.", "A partly filled 5f shell has several states in r²SCAN, and a calculation can end in one that is up to 0.1 eV per atom above the lowest, with another gap and another ranking of the magnetic orders. In our tests, r²SCAN's volumes for metals with moments on americium ran from 4 to 15% too large. In our tests against measurement, r²SCAN bound trivalent americium too weakly, by about 0.8 eV for each Am atom, and tetravalent by 0.4. So it can make americium divalent where it really isn't.", "The ground state's moments on americium are the spins alone, without the orbital moments that spin–orbit coupling brings. In trivalent americium, the usual kind, the orbital moment cancels the spin, so americium may really have no moment.", "DFT can miss strong correlation in the 5f bands of americium, so the real states at the Fermi level may be quite different.", "Without a U, r²SCAN+rVV10 can turn an insulating oxide or halide with moments into a metal.", "r²SCAN+rVV10 can give a metal moments that are too large, or that the real one lacks, and can choose the wrong order."], "caution": "Some of these results are doubtful; see the notes after them.", "structure": {"cell": {"a": 14.321, "b": 4.259, "c": 9.537, "beta": 100.16}, "sites": [["Li", "2a", 0, 0, 0], ["Am", "4i", 0.3312, 0, 0.6958], ["Br", "4i", 0.0295, 0, 0.299], ["Br", "4i", 0.3154, 0, 0.3724], ["Br", "4i", 0.3703, 0, 0.9955]], "relaxed_in": "r²SCAN+rVV10", "starting_structure": "a guess, made by putting other elements into a known structure and scaling its cell"}, "values": {"band_gap_eV": 0.0, "gap_of_one_spin_eV": 5.02}, "ground_state": {"method": "r²SCAN+rVV10", "program": "dft", "energy_above_hull_meV_per_atom": 51, "band_gap_eV": 0.0, "band_gap_with_spin_orbit_eV": 0.0, "magnetic_order": "ferromagnetic", "kind_of_order_is_decided_in_this_method": false}, "notes_on_the_results": {"notes": ["It is a half-metal in HSE06: the minority spin has a gap of 5.02 eV, with the Fermi level about 2.1 eV above the gap's lower edge.", "In r²SCAN+rVV10 it is a half-metal too.", "The remaining notes are on the crystal's structure and ground state.", "The magnetic order is undecided, since the lowest states are too close to rank with confidence."], "on_the_method": {"known_error": "In our tests HSE06 and r²SCAN disagreed on which magnets are half-metals, as on Co₂MnSi and Co₂FeSi, and we have no test of one spin's gap against measurement."}}, "run_times": {"this_property": ["HSE06 single point with band energies (9 atoms, 60 k-points, bands at 6 k-points, spin-polarised): 3.5 min on 16 vCPUs (AMD EPYC).", "HSE06 single point with band energies (9 atoms, 60 k-points, bands at 6 k-points, spin-polarised): 4.5 min on 32 vCPUs (Intel Xeon).", "PBEsol+U single point, 3 runs (9 atoms, 12 k-points, spin-polarised): 11 to 17 s each on 4 vCPUs (Intel Xeon), summing to 39 s.", "PBEsol+U search for the lowest filling of the orbitals (9 atoms, 12 k-points, spin-polarised, light settings): 49 s on 4 vCPUs (Intel Xeon).", "Together these used 3.4 vCPU-hours."]}}